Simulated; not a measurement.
{"formula": "CdSb2S4", "space_group": "C2/m", "property": "relaxed structure and formation energy", "method": {"name": "r²SCAN+rVV10", "program": "dft", "known_error": "On crystals of molecules or chains in our tests, it missed measured formation enthalpies by 0.07 eV per atom and volumes by 3% on average. Its competing phases and elements may have used any of our builds. Put on one zero, their energies agreed within 0.13 meV per atom in nine of ten, but about one magnetic run in fifty ended in another state."}, "notes": ["A learned potential took the relaxation's first steps, and DFT finished it. No distortion of lower symmetry was looked for, except any that an order of spins or orbitals brings, so the crystal may be unstable against one.", "The values with spin–orbit coupling rest on a further run, with no atom moved. All the others leave it out.", "The hull is built from a list of measured and predicted phases of these elements, in the same method. Most of those were relaxed by a learned potential and then loosely by DFT, which in a few left the potential's cell as it was.", "A label such as S1 counts that element's sites, in the structure's order.", "The formation energy is relative to hcp Cd, rhombohedral Sb and orthorhombic S₈.", "Our list of phases has no other structure of this formula, so none was compared.", "The gap in r²SCAN+rVV10 is typically 20 to 30% too narrow, by our tests."], "values": {"formation_energy_eV_per_atom": -0.427, "energy_above_hull_meV_per_atom": 26, "cohesive_energy_eV_per_atom": 3.17, "band_gap_eV": 1.43, "gap_is_direct": false, "least_direct_gap_eV": 1.69, "density_g_per_cm3": 4.27, "volume_Å3_per_atom": 26.92, "magnetic_order": "none", "formation_energy_with_spin_orbit_eV_per_atom": -0.419, "band_gap_with_spin_orbit_eV": 1.39, "least_direct_gap_with_spin_orbit_eV": 1.66, "dimensions_of_bonding": 1, "is_polar": false, "nearest_neighbours_Å": {"Sb–S": 2.49, "Cd–S": 2.68}, "neighbours": {"Cd": "6 S (2 at 2.68 and 4 at 2.69 Å) [CdS₆ octahedron, angles 84 to 96°]", "Sb": "6 S (3 at 2.49 to 2.59 and 3 at 3.03 to 3.34 Å)", "S1": "3 Sb (2 at 2.59 and 1 at 3.34 Å) and 1 Cd at 2.68 Å", "S2": "3 Sb (1 at 2.49 and 2 at 3.03 Å) and 2 Cd at 2.69 Å"}, "shortest_distances_of_other_pairs_Å": {"Cd–Sb": 3.79, "Cd–Cd": 3.85, "Sb–Sb": 3.85}, "lowest_mixture_of_other_formulas": [{"formula": "Sb2S3", "space_group": "Pnma", "share_of_atoms": 0.714, "formation_energy_eV_per_atom": -0.319, "structure_is_from": "the Materials Project"}, {"formula": "CdS", "space_group": "P6_3mc", "share_of_atoms": 0.286, "formation_energy_eV_per_atom": -0.786, "structure_is_from": "the Materials Project"}], "energy_above_that_mixture_meV_per_atom": 26}, "structure": {"cell": {"a": 12.883, "b": 3.851, "c": 7.93, "beta": 106.68}, "sites": [["Cd", "2a", 0, 0, 0], ["Sb", "4i", 0.2474, 0, 0.7591], ["S", "4i", 0.1415, 0, 0.3225], ["S", "4i", 0.3706, 0, 0.0646]], "relaxed_in": "r²SCAN+rVV10", "before_relaxation": {"source": "a calculated one from the Alexandria database", "space_group": "C2/m", "cell": {"a": 13.193, "b": 3.907, "c": 7.872, "beta": 106}, "sites": [["Cd", "2a", 0, 0, 0], ["Sb", "4i", 0.2499, 0, 0.7615], ["S", "4i", 0.1412, 0, 0.3228], ["S", "4i", 0.3709, 0, 0.0696]]}}, "notes_on_the_results": {"notes": ["Through its 6 S, Cd shares edges with 2 Cd and 6 Sb, and corners with 6 Sb. Through its 6 S, Sb shares edges with 3 Cd and 6 Sb, and corners with 3 Cd.", "The strongest bonds, judged by their lengths, form chains, and the shortest contact between those is Sb–S at 3.03 Å.", "The relaxed crystal is itself among the listed phases, one from Alexandria.", "No moments survive from a start with parallel spins.", "The band gap is indirect, from a point near k = (0.61, 0, −0.56) to the zone-boundary point k = (1, 0, 0). The least direct gap lies at a point near k = (0.34, 0, −0.43). Here k is in the reciprocal axes of the conventional cell."]}, "run_times": {"relaxation_and_ground_state": ["The learned potential PET-MAD, first guess at the structure, which DFT may not use (7 atoms): 10 s on 4 vCPUs (AMD EPYC).", "r²SCAN+rVV10 single point, 2 runs (7 atoms): 5 s (36 k-points) and 7 s (60 k-points, spin-polarised) on 4 vCPUs.", "r²SCAN+rVV10 relaxation, 2 runs (7 atoms): 19 s (60 k-points, 10 steps) and 45 s (225 k-points, 6 steps) on 4 vCPUs (Intel Xeon 6975P-C).", "r²SCAN+rVV10 single point with band energies, 2 runs (7 atoms, 60 k-points): 6 s (bands at 88 k-points) and 12 s (bands at 17 k-points) on 4 vCPUs.", "r²SCAN+rVV10 single point with band energies (7 atoms, 60 k-points, bands at 26 k-points): 3 s on one H100 GPU.", "r²SCAN+rVV10+SOC single point with band energies (7 atoms, 36 k-points, bands at 12 k-points): 23 s on 4 vCPUs (Intel Xeon Platinum 8124M).", "Together these used 8.5 vCPU-minutes and 3 s of an H100."]}}